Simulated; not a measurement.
{"formula": "CaGa4O7", "space_group": "C2/c", "property": "point defect", "of": {"defect": "O vacancy", "site_is_one_of": [["O", "4e", 0, 0.464, 0.25], ["O", "8f", 0.1136, 0.25, 0.6355], ["O", "8f", 0.1141, 0.0659, 0.0935], ["O", "8f", 0.1929, 0.4384, 0.0801]]}, "method": {"name": "HSE06 supercell at one k-point, with the atoms held where r²SCAN left them after a search in PBEsol, and corrected for its size", "program": "VASP 6.6.1, with our DFT code for the band gap and the permittivities, and pydefect 0.10.1 for the correction", "known_error": "Seven anion vacancies' levels were 0.5 eV from measured ones on average."}, "notes": ["Only the nearest neighbours are listed, so longer bonds may be left out.", "The remaining notes are on the crystal's structure and ground state.", "The gap in r²SCAN is typically 20 to 30% too narrow, by our tests."], "caution": "Some of these results are doubtful; see the notes after them.", "values": {"host_band_gap_eV": 4.48, "stable_charges": [2, 0], "further_charges_may_be_stable": true, "transition_levels": [{"charges": "+2/0", "above_valence_band_eV": 2.77, "below_conduction_band_eV": 1.71}]}, "structure": {"cell": {"a": 13.113, "b": 9.119, "c": 5.617, "beta": 104.78}, "sites": [["Ca", "4e", 0, 0.2066, 0.25], ["Ga", "8f", 0.121, 0.4365, 0.7447], ["Ga", "8f", 0.16, 0.0852, 0.8134], ["O", "4e", 0, 0.464, 0.25], ["O", "8f", 0.1136, 0.25, 0.6355], ["O", "8f", 0.1141, 0.0659, 0.0935], ["O", "8f", 0.1929, 0.4384, 0.0801]], "relaxed_in": "r²SCAN", "starting_structure": "a measured one from the Crystallography Open Database"}, "ground_state": {"method": "r²SCAN", "program": "our DFT code", "energy_above_hull_meV_per_atom": 0, "magnetic_order": "none"}, "notes_on_the_results": {"notes": ["Charges from +2 to 0 were calculated, in a supercell of 96 atoms whose images lie 10.7 Å apart. There, at one mean-value k-point, away from Γ, VASP relaxed ten defect structures with PBEsol, and then, with r²SCAN, the best at each charge that the defect held. A relaxation stops, often at its first step in the second functional, once it is predicted to gain under 4 meV more in the first or 8 meV in the second, and that gain is counted. One that runs out of steps may have up to 50 meV left. The size correction (after Kumagai and Oba) uses a static permittivity of 7.0 to 15.1 by axis. Of the four sites that O has, only three were calculated.", "VASP then ran HSE06 on three of the defect's structures and on the perfect cell, with the atoms held. Those are the states that were stable in r²SCAN or might become so, and the hybrid hasn't tested any other charge. The valence-band top is the perfect cell's highest level, moved by r²SCAN's step from its k-point to the true top, and the gap of 4.5 eV is HSE06's by our DFT code.", "As the Fermi level rises through the gap, the defect's charge goes from +2 to 0. (+2/0) lies 2.77 eV above the valence-band top and 1.71 eV below the conduction-band bottom. It takes more than one electron at once (negative U), and there the charge +1 lies 0.90 eV higher. No negative state was found to be stable in the gap.", "Counting from the valence-band top, the study from r²SCAN's energies, in the same gap, has (+2/0) at 2.60 eV.", "At a charge of +2, one Ga atom nearby moves 1.0 Å away from the site, and then has 4 O at 1.77 to 1.99 Å, while one other Ga atom moves 1.0 Å away from the site. At a charge of 0, its 2 nearest Ga (at first 1.83 Å away) move about 0.25 Å inwards.", "It didn't settle on every site, so a lower one may have been missed. No run was made at a negative charge, since the search stops where PBEsol shows no level of the defect's own for more electrons, so such a state isn't ruled out.", "HSE06 often makes so wide a gap too narrow, by a few tenths of an eV or, in the widest, by over 2 eV, so levels may lie further from one edge or both than is given, and one just inside the true gap may be missed."]}, "run_times": {"this_property": ["Our DFT code, r²SCAN single point (24 atoms, 32 k-points): 11 s on 4 vCPUs (Intel Xeon 6975P-C).", "Our DFT code, HSE06 single point with band energies (24 atoms, 24 k-points, bands at 1 k-point): 82 s on 16 vCPUs (AMD EPYC).", "Our DFT code, r²SCAN single point with band energies (24 atoms, 60 k-points, bands at 4 k-points): 18 s on 4 vCPUs (Intel Xeon 6975P-C).", "Our DFT code, r²SCAN DFPT Γ-point phonons, permittivity and Born charges with their ground state (24 atoms, 32 k-points, further k-points of its own for the field's response): 77 s on 16 vCPUs (AMD EPYC).", "pydefect, finite-size charge corrections, 10 runs: 2 to 3 s each on 4 vCPUs, summing to 23 s.", "Its runs, timed or not, include those on the perfect crystal, and the semilocal search for the defect's structures."]}}